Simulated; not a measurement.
{"formula": "SbO2F", "space_group": "Cc", "property": "large polarons", "method": {"name": "r²SCAN, by Fröhlich's model and Feynman's solution of it, from the band masses, the Born charges and the vibrations at Γ", "program": "dft", "known_error": "In our tests on six simple semiconductors and halides, the electrons' coupling lay within 20% of the value that follows from measurements in five (listed by Devreese, arXiv:cond-mat/0004497) and was half of it in CuCl (whose measured phonon we took from memory), and holes, edges of d or f bands and compounds of Pb, Bi or Po weren't tested."}, "notes": ["Spin–orbit coupling is left out. Where an edge is made of the levels of Sb, other than s levels, it can change that carrier's mass severalfold, and the other values change with the mass.", "Masses are in electron masses, at the polar phonons' energy from each band edge, and α is the Fröhlich coupling. The model leaves out short-range forces, which can trap a carrier whatever its α.", "Here k is in the reciprocal vectors of the cell that is given.", "The remaining notes are on the crystal's structure and ground state.", "The gap in r²SCAN is typically 20 to 30% too narrow, by our tests."], "caution": "The crystal's structure or ground state is in some doubt; see the notes after the results.", "structure": {"cell": {"a": 8.618, "b": 5.17, "c": 5.468, "beta": 124.58}, "sites": [["Sb", "4a", 0, 0.2185, 0], ["O", "4a", 0.0665, 0.0781, 0.7489], ["O", "4a", 0.2403, 0.3804, 0.2622], ["F", "4a", 0.4315, 0.0559, 0.7495]], "relaxed_in": "r²SCAN", "starting_structure": "a calculated one from the Materials Project"}, "values": {"electron_frohlich_coupling": 2.12, "electron_polaron_binding_meV": 124, "electron_polaron_mass_m_e": 0.72, "hole_frohlich_coupling": 6.46, "hole_polaron_binding_meV": null, "hole_polaron_mass_m_e": null, "mean_longitudinal_polar_phonon_meV": 57}, "ground_state": {"method": "r²SCAN", "program": "dft", "energy_above_hull_meV_per_atom": 24, "magnetic_order": "none"}, "notes_on_the_results": {"notes": ["ε∞ is 3.59 and ε₀ is 11.7, and 1/ε∞ − 1/ε₀, as a mean over directions, is 0.192. The longitudinal polar modes that screen most lie between 34 and 113 meV. One mean stands for them only roughly.", "Electrons, at Γ: the conductivity mass is 0.48, and α uses ⟨√m⟩² = 0.48. Summed over the polar modes, α is 2.12, and with a mean phonon of 57 meV the length √(ħ/2mω) is 11.8 Å. The polaron is bound by 124 meV, and its mass is 0.72.", "Holes, at a point near k = (0, 0.29, 0): the conductivity mass is 4.3, and α uses ⟨√m⟩² = 4.6. Summed over the polar modes, α is 6.46, and with a mean phonon of 57 meV the length √(ħ/2mω) is 3.8 Å. The polaron is bound by 420 meV, and its mass is 56. The polaron's binding and mass count as no value, since so strongly coupled a carrier may well trap itself and hop, which a large polaron's model doesn't describe. Another valley at a point near k = (1, 0.18, 0), 0.10 eV further from the gap, is left out.", "The remaining notes are on the crystal's structure and ground state.", "The crystal lies 24 meV per atom above another structure of this formula, one from our own calculations in space group P2_1/c, whose strongest bonds, judged by their lengths, form layers."]}, "run_times": {"this_property": ["r²SCAN DFPT Γ-point phonons, permittivity and Born charges with their ground state (8 atoms, 144 k-points, further k-points of its own for the field's response): 36 s on 16 vCPUs (Intel Xeon).", "r²SCAN single point with band energies, 6 runs (8 atoms, 100 k-points): from 6 s (bands at 1 k-point) to 21 s (bands at 197 k-points) on 4 vCPUs (Intel Xeon), summing to 92 s.", "Together these used 16 vCPU-minutes."]}}